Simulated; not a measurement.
{"formula": "CrVMo2O6", "space_group": "R3", "property": "Bader charges", "method": {"name": "r²SCAN+U (U = 1 eV on Cr, 1 eV on V and 2.7 eV on Mo), with Bader's analysis of the density", "program": "our DFT code", "known_error": "In our tests on over 100 crystals, our DFT code's and VASP's mean charges of an element differed by 0.01 e in the median, and by about 0.3 e at most, in perchlorates, where our DFT code's match a calculation with all the electrons."}, "notes": ["A Bader charge is not an oxidation state: in a salt it's usually smaller, and in an alloy it also counts how the atoms share the space.", "Our own script averages the atoms' charges, and gives any maximum of the density on a bond between two like atoms of a non-metal or metalloid to those atoms.", "The remaining notes are on the crystal's structure and ground state.", "In r²SCAN+U, our DFT code puts Mo₂O₃, of which our lists have no measured sample, 0.2 eV per Mo below a mixture of Mo and MoO₂, with the metal at its fitted energy. VASP, whose U acts on other orbitals, puts it 0.1 eV above. So the energy of a reaction in which trivalent Mo changes its valence is unsure by a few tenths of an eV per Mo, which can bear on the energy above the hull.", "The gap in r²SCAN+U may be too narrow, but a U on Mo or W can also open a gap in a crystal that is really a metal.", "r²SCAN+U can choose the wrong magnetic order, or give one to a crystal that really has none."], "caution": "The crystal's structure or ground state is in some doubt; see the notes after the results.", "values": {"mean_charges_e": {"Cr": 1.85, "V": 1.92, "Mo": 1.98, "O": -1.29}, "mean_basin_volumes_Å3": {"Cr": 7.8, "V": 8.0, "Mo": 12.2, "O": 11.6}}, "structure": {"cell": {"a": 5.167, "c": 14.234}, "sites": [["Cr", "3a", 0, 0, 0], ["V", "3a", 0, 0, 0.4971], ["Mo", "3a", 0, 0, 0.1941], ["Mo", "3a", 0, 0, 0.6923], ["O", "9b", 0.0112, 0.3705, 0.2615], ["O", "9b", 0.0219, 0.7051, 0.0935]], "relaxed_in": "r²SCAN+U (U = 1 eV on Cr, 1 eV on V and 2.7 eV on Mo)", "starting_structure": "a calculated one from the Alexandria database"}, "ground_state": {"method": "r²SCAN+U", "program": "our DFT code", "energy_above_hull_meV_per_atom": 29, "magnetic_order": "antiferromagnetic", "kind_of_order_is_decided_in_this_method": false}, "notes_on_the_results": {"notes": ["The remaining notes are on the crystal's structure and ground state.", "The magnetic order is undecided, since the lowest states are too close to rank with confidence."]}, "run_times": {"this_property": ["Our DFT code, r²SCAN+U single point with Bader charges (20 atoms, 196 k-points, spin-polarised): 39 s on 16 vCPUs (AMD EPYC)."]}}